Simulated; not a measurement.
{"material": "amorphous Sc₀.₈Al₀.₂O₁.₂₉N₀.₁₄ on GaN", "family": "amorphous insulators on GaN and silicon carbide", "design": {"channel": "GaN", "host": "Sc", "guest": "Al", "share": 0.2, "nitrogen": 0.1}, "what": "one periodic stack of amorphous Sc₀.₈Al₀.₂O₁.₂₉N₀.₁₄ and GaN(0001), with two interfaces", "formula": "Al10Ga120Sc40H18N128O72", "method": "Quenched from the melt with the learned potential PET-MAD, and partly relaxed in r²SCAN with the channel's inner planes held. The barriers use this stack's line-up, HSE06 edges for the channel, and dielectric-dependent PBE0 edges for the vibrating glass. The channel is two mirrored halves, whose backs are capped with hydrogen and face each other across a gap.", "check_against_measurements": {"summary": "Barriers for holes were compared with 18 photoemission values from three groups, mostly of simple oxides on GaN. A change of insulator within one group's values was 0.63 eV off, against 1.03 eV for predicting no change, but among the metal oxides alone it was hardly better than predicting no change. Barriers for electrons failed the same check (1.6 eV off, no better than no change), and oxynitrides, the interface's own dipole and the other properties are unchecked.", "properties": {"barrier for holes": {"bar": "missed, with an error in a change of 0.63 eV, where 0.5 was allowed and predicting no change gives 1.03", "least_change_taken_as_resolved": "0.65 eV"}}, "failed": {"barrier for electrons": "an error in a change of 1.63 eV, against a bar of 0.50 and 1.60 for predicting no change"}}, "known_limit": "Against 12 measured cases on GaN and SiC, ten of this method's conduction edges were within about 0.8 eV, as often high as low. MgO's was about 3 eV too low, and that of an oxide of Al and Ti 1.5 eV too high. So a change in the barrier for electrons between insulators was no better than predicting none.", "caveats": ["By our own rule, a cell is partly crystallised if its cations' strongest Bragg peak is over half a perfect crystal's. Glassy ones have 0.15 to 0.4 of it, and some lie between.", "The hybrid's gaps of these glasses can miss those of real films by about 2 eV either way. Silica's is 9.9 eV against a measured 8.9 (Afanas'ev and Stesmans, 2000), and MgO's barriers on GaN are 2.3 eV for holes and 0.1 for electrons, against a measured 1.2 and 2.8 (Supardan and colleagues, 2019)."], "quench_ps": 13.8, "partly_crystallised": false, "strongest_bragg_peak_of_the_cations": 0.258, "barriers_ev": {"electrons": 2.009, "holes": 0.027}, "r2scan_gap_at_one_k_point_ev": 1.323, "largest_force_left_ev_angstrom": 0.081, "structure_from_learned_potential": {"lattice_angstrom": [[9.567, 5.524, 0.0], [-9.567, 5.524, 0.0], [0.0, 0.0, 46.507]], "sites_fractional": [["Ga", 0.0042, 0.5038, 0.6019], ["Ga", 0.1696, 0.8391, 0.6028], ["Ga", 0.0014, 0.0046, 0.6037], ["Ga", 0.1698, 0.3385, 0.603], ["Ga", 0.3399, 0.6729, 0.6034], ["Ga", 0.3378, 0.1726, 0.6045], ["Ga", 0.5025, 0.5055, 0.6042], ["Ga", 0.6719, 0.8366, 0.6055], ["Ga", 0.5097, 0.0063, 0.6042], ["Ga", 0.6701, 0.3364, 0.6047], ["Ga", 0.8362, 0.6681, 0.6013], ["Ga", 0.8383, 0.1705, 0.6001], ["N", 0.1718, 0.6726, 0.5897], ["N", 0.3414, 0.0068, 0.5905], ["N", 0.1701, 0.1703, 0.5902], ["N", 0.3358, 0.5048, 0.5894], ["N", 0.5061, 0.8388, 0.5901], ["N", 0.5043, 0.3384, 0.5907], ["N", 0.669, 0.6697, 0.5898], ["N", 0.8356, 0.0002, 0.5886], ["N", 0.6694, 0.1718, 0.5894], ["N", 0.8352, 0.5005, 0.589], ["N", 0.003, 0.838, 0.5895], ["N", 0.005, 0.3384, 0.5884], ["Ga", 0.1678, 0.6676, 0.5475], ["Ga", 0.3351, 0.0014, 0.548], ["Ga", 0.167, 0.1669, 0.5478], ["Ga", 0.3338, 0.5006, 0.5475], ["Ga", 0.5012, 0.8343, 0.5479], ["Ga", 0.5007, 0.3342, 0.5482], ["Ga", 0.6663, 0.6672, 0.5477], ["Ga", 0.8332, 0.9987, 0.5472], ["Ga", 0.6662, 0.1673, 0.5474], ["Ga", 0.833, 0.4993, 0.5472], ["Ga", 0.0006, 0.8343, 0.5474], ["Ga", 0.0011, 0.3342, 0.5468], ["N", 0.0, 0.5, 0.5337], ["N", 0.1667, 0.8333, 0.5337], ["N", 0.0, 0.0, 0.5337], ["N", 0.1667, 0.3333, 0.5337], ["N", 0.3333, 0.6667, 0.5337], ["N", 0.3333, 0.1667, 0.5337], ["N", 0.5, 0.5, 0.5337], ["N", 0.6667, 0.8333, 0.5337], ["N", 0.5, 0.0, 0.5337], ["N", 0.6667, 0.3333, 0.5337], ["N", 0.8333, 0.6667, 0.5337], ["N", 0.8333, 0.1667, 0.5337], ["Ga", 0.0, 0.5, 0.4916], ["Ga", 0.1667, 0.8333, 0.4916], ["Ga", 0.0, 0.0, 0.4916], ["Ga", 0.1667, 0.3333, 0.4916], ["Ga", 0.3333, 0.6667, 0.4916], ["Ga", 0.3333, 0.1667, 0.4916], ["Ga", 0.5, 0.5, 0.4916], ["Ga", 0.6667, 0.8333, 0.4916], ["Ga", 0.5, 0.0, 0.4916], ["Ga", 0.6667, 0.3333, 0.4916], ["Ga", 0.8333, 0.6667, 0.4916], ["Ga", 0.8333, 0.1667, 0.4916], ["N", 0.1667, 0.6667, 0.4778], ["N", 0.3333, 1.0, 0.4778], ["N", 0.1667, 0.1667, 0.4778], ["N", 0.3333, 0.5, 0.4778], ["N", 0.5, 0.8333, 0.4778], ["N", 0.5, 0.3333, 0.4778], ["N", 0.6667, 0.6667, 0.4778], ["N", 0.8333, 1.0, 0.4778], ["N", 0.6667, 0.1667, 0.4778], ["N", 0.8333, 0.5, 0.4778], ["N", 0.0, 0.8333, 0.4778], ["N", 1.0, 0.3333, 0.4778], ["Ga", 0.1667, 0.6667, 0.4358], ["Ga", 0.3333, 1.0, 0.4358], ["Ga", 0.1667, 0.1667, 0.4358], ["Ga", 0.3333, 0.5, 0.4358], ["Ga", 0.5, 0.8333, 0.4358], ["Ga", 0.5, 0.3333, 0.4358], ["Ga", 0.6667, 0.6667, 0.4358], ["Ga", 0.8333, 1.0, 0.4358], ["Ga", 0.6667, 0.1667, 0.4358], ["Ga", 0.8333, 0.5, 0.4358], ["Ga", 0.0, 0.8333, 0.4358], ["Ga", 1.0, 0.3333, 0.4358], ["N", 0.0, 0.5, 0.422], ["N", 0.1667, 0.8333, 0.422], ["N", 0.0, 0.0, 0.422], ["N", 0.1667, 0.3333, 0.422], ["N", 0.3333, 0.6667, 0.422], ["N", 0.3333, 0.1667, 0.422], ["N", 0.5, 0.5, 0.422], ["N", 0.6667, 0.8333, 0.422], ["N", 0.5, 0.0, 0.422], ["N", 0.6667, 0.3333, 0.422], ["N", 0.8333, 0.6667, 0.422], ["N", 0.8333, 0.1667, 0.422], ["Ga", 0.0, 0.5, 0.3799], ["Ga", 0.1667, 0.8333, 0.3799], ["Ga", 0.0, 0.0, 0.3799], ["Ga", 0.1667, 0.3333, 0.3799], ["Ga", 0.3333, 0.6667, 0.3799], ["Ga", 0.3333, 0.1667, 0.3799], ["Ga", 0.5, 0.5, 0.3799], ["Ga", 0.6667, 0.8333, 0.3799], ["Ga", 0.5, 0.0, 0.3799], ["Ga", 0.6667, 0.3333, 0.3799], ["Ga", 0.8333, 0.6667, 0.3799], ["Ga", 0.8333, 0.1667, 0.3799], ["N", 0.1667, 0.6667, 0.3662], ["N", 0.3333, 1.0, 0.3662], ["N", 0.1667, 0.1667, 0.3662], ["N", 0.3333, 0.5, 0.3662], ["N", 0.5, 0.8333, 0.3662], ["N", 0.5, 0.3333, 0.3662], ["N", 0.6667, 0.6667, 0.3662], ["N", 0.8333, 1.0, 0.3662], ["N", 0.6667, 0.1667, 0.3662], ["N", 0.8333, 0.5, 0.3662], ["N", 0.0, 0.8333, 0.3662], ["N", 1.0, 0.3333, 0.3662], ["H", 0.3333, 1.0, 0.3442], ["H", 0.1667, 0.1667, 0.3442], ["H", 0.3333, 0.5, 0.3442], ["H", 0.5, 0.8333, 0.3442], ["H", 0.6667, 0.6667, 0.3442], ["H", 0.6667, 0.1667, 0.3442], ["H", 0.8333, 0.5, 0.3442], ["H", 0.0, 0.8333, 0.3442], ["H", 1.0, 0.3333, 0.3442], ["Ga", 0.0012, 0.506, 0.0003], ["Ga", 0.1715, 0.8364, 0.9986], ["Ga", 0.9938, 0.9979, 0.0014], ["Ga", 0.1588, 0.3311, 0.9987], ["Ga", 0.3282, 0.6635, 0.9995], ["Ga", 0.3269, 0.159, 0.9965], ["Ga", 0.4876, 0.4912, 0.9954], ["Ga", 0.6619, 0.8321, 0.9993], ["Ga", 0.4962, 0.9965, 0.001], ["Ga", 0.6601, 0.331, 0.0082], ["Ga", 0.8311, 0.6689, 0.0071], ["Ga", 0.8286, 0.1654, 0.9993], ["N", 0.1654, 0.6679, 0.0143], ["N", 0.3341, 0.0013, 0.0149], ["N", 0.1633, 0.1662, 0.0128], ["N", 0.329, 0.4964, 0.013], ["N", 0.4961, 0.8298, 0.014], ["N", 0.4931, 0.3313, 0.0128], ["N", 0.6582, 0.6602, 0.0118], ["N", 0.8266, 0.9996, 0.0141], ["N", 0.664, 0.1657, 0.0142], ["N", 0.8295, 0.4995, 0.0142], ["N", 0.0, 0.8321, 0.0145], ["N", 0.9926, 0.3334, 0.0134], ["Ga", 0.1677, 0.6679, 0.0558], ["Ga", 0.3334, 0.0006, 0.0558], ["Ga", 0.1672, 0.1676, 0.055], ["Ga", 0.3324, 0.4996, 0.055], ["Ga", 0.499, 0.8324, 0.0558], ["Ga", 0.4956, 0.3329, 0.0558], ["Ga", 0.663, 0.6655, 0.0558], ["Ga", 0.8325, 0.0001, 0.0559], ["Ga", 0.6665, 0.1642, 0.0569], ["Ga", 0.835, 0.5002, 0.0576], ["Ga", 0.0029, 0.8353, 0.0567], ["Ga", 0.9996, 0.3331, 0.0554], ["N", 0.0, 0.5, 0.0696], ["N", 0.1667, 0.8333, 0.0696], ["N", 0.0, 0.0, 0.0696], ["N", 0.1667, 0.3333, 0.0696], ["N", 0.3333, 0.6667, 0.0696], ["N", 0.3333, 0.1667, 0.0696], ["N", 0.5, 0.5, 0.0696], ["N", 0.6667, 0.8333, 0.0696], ["N", 0.5, 0.0, 0.0696], ["N", 0.6667, 0.3333, 0.0696], ["N", 0.8333, 0.6667, 0.0696], ["N", 0.8333, 0.1667, 0.0696], ["Ga", 0.0, 0.5, 0.1117], ["Ga", 0.1667, 0.8333, 0.1117], ["Ga", 0.0, 0.0, 0.1117], ["Ga", 0.1667, 0.3333, 0.1117], ["Ga", 0.3333, 0.6667, 0.1117], ["Ga", 0.3333, 0.1667, 0.1117], ["Ga", 0.5, 0.5, 0.1117], ["Ga", 0.6667, 0.8333, 0.1117], ["Ga", 0.5, 0.0, 0.1117], ["Ga", 0.6667, 0.3333, 0.1117], ["Ga", 0.8333, 0.6667, 0.1117], ["Ga", 0.8333, 0.1667, 0.1117], ["N", 0.1667, 0.6667, 0.1255], ["N", 0.3333, 1.0, 0.1255], ["N", 0.1667, 0.1667, 0.1255], ["N", 0.3333, 0.5, 0.1255], ["N", 0.5, 0.8333, 0.1255], ["N", 0.5, 0.3333, 0.1255], ["N", 0.6667, 0.6667, 0.1255], ["N", 0.8333, 1.0, 0.1255], ["N", 0.6667, 0.1667, 0.1255], ["N", 0.8333, 0.5, 0.1255], ["N", 0.0, 0.8333, 0.1255], ["N", 1.0, 0.3333, 0.1255], ["Ga", 0.1667, 0.6667, 0.1675], ["Ga", 0.3333, 1.0, 0.1675], ["Ga", 0.1667, 0.1667, 0.1675], ["Ga", 0.3333, 0.5, 0.1675], ["Ga", 0.5, 0.8333, 0.1675], ["Ga", 0.5, 0.3333, 0.1675], ["Ga", 0.6667, 0.6667, 0.1675], ["Ga", 0.8333, 1.0, 0.1675], ["Ga", 0.6667, 0.1667, 0.1675], ["Ga", 0.8333, 0.5, 0.1675], ["Ga", 0.0, 0.8333, 0.1675], ["Ga", 1.0, 0.3333, 0.1675], ["N", 0.0, 0.5, 0.1813], ["N", 0.1667, 0.8333, 0.1813], ["N", 0.0, 0.0, 0.1813], ["N", 0.1667, 0.3333, 0.1813], ["N", 0.3333, 0.6667, 0.1813], ["N", 0.3333, 0.1667, 0.1813], ["N", 0.5, 0.5, 0.1813], ["N", 0.6667, 0.8333, 0.1813], ["N", 0.5, 0.0, 0.1813], ["N", 0.6667, 0.3333, 0.1813], ["N", 0.8333, 0.6667, 0.1813], ["N", 0.8333, 0.1667, 0.1813], ["Ga", 0.0, 0.5, 0.2234], ["Ga", 0.1667, 0.8333, 0.2234], ["Ga", 0.0, 0.0, 0.2234], ["Ga", 0.1667, 0.3333, 0.2234], ["Ga", 0.3333, 0.6667, 0.2234], ["Ga", 0.3333, 0.1667, 0.2234], ["Ga", 0.5, 0.5, 0.2234], ["Ga", 0.6667, 0.8333, 0.2234], ["Ga", 0.5, 0.0, 0.2234], ["Ga", 0.6667, 0.3333, 0.2234], ["Ga", 0.8333, 0.6667, 0.2234], ["Ga", 0.8333, 0.1667, 0.2234], ["N", 0.1667, 0.6667, 0.2371], ["N", 0.3333, 1.0, 0.2371], ["N", 0.1667, 0.1667, 0.2371], ["N", 0.3333, 0.5, 0.2371], ["N", 0.5, 0.8333, 0.2371], ["N", 0.5, 0.3333, 0.2371], ["N", 0.6667, 0.6667, 0.2371], ["N", 0.8333, 1.0, 0.2371], ["N", 0.6667, 0.1667, 0.2371], ["N", 0.8333, 0.5, 0.2371], ["N", 0.0, 0.8333, 0.2371], ["N", 1.0, 0.3333, 0.2371], ["H", 0.3333, 1.0, 0.2591], ["H", 0.1667, 0.1667, 0.2591], ["H", 0.3333, 0.5, 0.2591], ["H", 0.5, 0.8333, 0.2591], ["H", 0.6667, 0.6667, 0.2591], ["H", 0.6667, 0.1667, 0.2591], ["H", 0.8333, 0.5, 0.2591], ["H", 0.0, 0.8333, 0.2591], ["H", 1.0, 0.3333, 0.2591], ["N", 0.1949, 0.8577, 0.9594], ["O", 0.3952, 0.386, 0.8077], ["Al", 0.6998, 0.0148, 0.6578], ["O", 0.0373, 0.9525, 0.8583], ["Sc", 0.6949, 0.9704, 0.8717], ["Sc", 0.4245, 0.2883, 0.9262], ["Sc", 0.9744, 0.3683, 0.9401], ["O", 0.8139, 0.172, 0.9589], ["O", 0.6687, 0.0029, 0.9142], ["O", 0.6522, 0.2673, 0.7166], ["Sc", 0.3372, 0.7508, 0.7272], ["Sc", 0.1489, 0.153, 0.8802], ["N", 0.047, 0.1921, 0.7537], ["Sc", 0.1151, 0.9762, 0.9377], ["Sc", 0.8422, 0.2741, 0.7176], ["O", 0.5161, 0.0016, 0.961], ["Sc", 0.8907, 0.7733, 0.7736], ["Sc", 0.5763, 0.5889, 0.8872], ["O", 0.8871, 0.2184, 0.8], ["Sc", 0.8159, 0.9601, 0.9342], ["O", 0.0745, 0.9016, 0.7498], ["Sc", 0.3411, 0.3541, 0.6681], ["Sc", 0.5133, 0.6772, 0.6698], ["N", 0.3437, 0.8533, 0.9114], ["Sc", 0.5605, 0.1366, 0.7595], ["Sc", 0.0048, 0.4015, 0.8725], ["O", 0.6876, 0.6712, 0.6917], ["N", 0.6784, 0.8432, 0.6465], ["O", 0.5069, 0.8464, 0.8546], ["Sc", 0.2615, 0.3994, 0.8358], ["Sc", 0.9936, 0.1869, 0.6671], ["O", 0.9602, 0.9663, 0.9632], ["O", 0.7469, 0.6686, 0.8589], ["O", 0.0071, 0.8712, 0.6934], ["O", 0.7296, 0.8195, 0.898], ["O", 0.9885, 0.0236, 0.9089], ["O", 0.5386, 0.2978, 0.7769], ["Sc", 0.1327, 0.7018, 0.9315], ["Al", 0.6805, 0.1497, 0.9319], ["O", 0.2856, 0.3285, 0.9071], ["O", 0.1877, 0.8693, 0.6421], ["O", 0.1628, 0.3461, 0.6431], ["Al", 0.6449, 0.7221, 0.7254], ["O", 0.4961, 0.3549, 0.691], ["Sc", 0.628, 0.2644, 0.8782], ["O", 0.248, 0.1931, 0.8407], ["O", 0.3502, 0.0224, 0.687], ["O", 0.9489, 0.9532, 0.7969], ["O", 0.2139, 0.7039, 0.691], ["O", 0.8439, 0.6552, 0.6413], ["O", 0.7213, 0.0998, 0.7482], ["O", 0.3287, 0.6595, 0.9599], ["O", 0.3028, 0.0198, 0.8051], ["O", 0.8631, 0.5264, 0.6927], ["O", 0.8394, 0.625, 0.7426], ["Sc", 0.1756, 0.0178, 0.6682], ["Sc", 0.4382, 0.234, 0.8181], ["Al", 0.7006, 0.9695, 0.7221], ["O", 0.4819, 0.6567, 0.7936], ["Sc", 0.6773, 0.4798, 0.7148], ["O", 0.5338, 0.164, 0.92], ["Sc", 0.5411, 0.4882, 0.7792], ["O", 0.2871, 0.7473, 0.8005], ["Al", 0.3208, 0.9607, 0.8831], ["O", 0.9906, 0.529, 0.9612], ["O", 0.2438, 0.8254, 0.8557], ["O", 0.0166, 0.7768, 0.9136], ["O", 0.5649, 0.552, 0.7395], ["O", 0.4549, 0.0868, 0.8597], ["Sc", 0.8409, 0.8073, 0.6644], ["O", 0.5848, 0.0905, 0.8038], ["O", 0.5388, 0.0155, 0.6464], ["Sc", 0.7789, 0.5469, 0.8329], ["O", 0.9344, 0.52, 0.8487], ["N", 0.5408, 0.8041, 0.7105], ["O", 0.7152, 0.6355, 0.801], ["O", 0.4807, 0.5142, 0.6433], ["Al", 0.0276, 0.3251, 0.7775], ["Sc", 0.3362, 0.8619, 0.6637], ["Sc", 0.4181, 0.9397, 0.8259], ["O", 0.6544, 0.8308, 0.9601], ["Sc", 0.486, 0.8132, 0.9362], ["O", 0.0333, 0.7623, 0.8047], ["N", 0.323, 0.1365, 0.9571], ["O", 0.1707, 0.4466, 0.7994], ["Sc", 0.8594, 0.0413, 0.776], ["N", 0.7944, 0.8848, 0.7427], ["O", 0.2918, 0.5704, 0.7479], ["Al", 0.3746, 0.0059, 0.9418], ["O", 0.341, 0.1875, 0.6448], ["O", 0.1296, 0.3466, 0.9601], ["O", 0.749, 0.1713, 0.8582], ["Sc", 0.0098, 0.7036, 0.7178], ["O", 0.6896, 0.3488, 0.6452], ["O", 0.3135, 0.499, 0.6906], ["Sc", 0.2152, 0.8642, 0.7713], ["O", 0.3452, 0.688, 0.6439], ["Sc", 0.111, 0.9915, 0.8203], ["Sc", 0.0255, 0.0258, 0.7271], ["Sc", 0.1639, 0.3864, 0.7254], ["O", 0.2603, 0.0607, 0.902], ["O", 0.1908, 0.5507, 0.8528], ["O", 0.7297, 0.9551, 0.8254], ["Sc", 0.6094, 0.7299, 0.8254], ["O", 0.8145, 0.3001, 0.9103], ["O", 0.5822, 0.4145, 0.8971], ["O", 0.9901, 0.3948, 0.7469], ["O", 0.4409, 0.6463, 0.9092], ["Sc", 0.5232, 0.2062, 0.6762], ["O", 0.8388, 0.1571, 0.6389], ["O", 0.9997, 0.5094, 0.6418], ["Sc", 0.3455, 0.6947, 0.8766], ["O", 0.4496, 0.4536, 0.9565], ["N", 0.8005, 0.0832, 0.6923], ["O", 0.6236, 0.3583, 0.8401], ["Sc", 0.2955, 0.4767, 0.9344], ["O", 0.0015, 0.0056, 0.6443], ["O", 0.1489, 0.1719, 0.6928], ["O", 0.0798, 0.2798, 0.8628], ["O", 0.4548, 0.5777, 0.854], ["O", 0.0296, 0.3591, 0.6924], ["O", 0.4028, 0.9459, 0.7504], ["Al", 0.3084, 0.6081, 0.7849], ["Sc", 0.9088, 0.8214, 0.8856], ["Sc", 0.1178, 0.6667, 0.8299], ["O", 0.1481, 0.7076, 0.745], ["Al", 0.8472, 0.5052, 0.6555], ["O", 0.1171, 0.5007, 0.9108], ["Sc", 0.1674, 0.5257, 0.6664], ["Al", 0.7407, 0.1257, 0.8215]]}, "structure_after_r2scan": {"lattice_angstrom": [[9.567, 5.524, 0.0], [-9.567, 5.524, 0.0], [0.0, 0.0, 46.507]], "sites_fractional": [["Ga", 0.006, 0.5029, 0.6018], ["Ga", 0.1715, 0.8381, 0.6029], ["Ga", 0.0025, 0.0032, 0.6038], ["Ga", 0.171, 0.3373, 0.6032], ["Ga", 0.341, 0.6714, 0.6035], ["Ga", 0.3389, 0.1715, 0.6044], ["Ga", 0.5034, 0.5039, 0.6043], ["Ga", 0.673, 0.8348, 0.6055], ["Ga", 0.5114, 0.0053, 0.6044], ["Ga", 0.6717, 0.3357, 0.6047], ["Ga", 0.8376, 0.6672, 0.6013], ["Ga", 0.8398, 0.1695, 0.6004], ["N", 0.1733, 0.6717, 0.5897], ["N", 0.3433, 0.006, 0.5905], ["N", 0.171, 0.1693, 0.5901], ["N", 0.3369, 0.5036, 0.5894], ["N", 0.507, 0.8378, 0.5901], ["N", 0.5057, 0.3374, 0.5906], ["N", 0.6701, 0.6682, 0.5897], ["N", 0.837, 0.9994, 0.5886], ["N", 0.6711, 0.171, 0.5895], ["N", 0.837, 0.4998, 0.5889], ["N", 0.0047, 0.8372, 0.5895], ["N", 0.0062, 0.3374, 0.5885], ["Ga", 0.168, 0.6676, 0.5476], ["Ga", 0.3355, 0.0015, 0.5481], ["Ga", 0.1671, 0.1669, 0.548], ["Ga", 0.3338, 0.5006, 0.5477], ["Ga", 0.5014, 0.8343, 0.5481], ["Ga", 0.5009, 0.3341, 0.5483], ["Ga", 0.6664, 0.6671, 0.5479], ["Ga", 0.8334, 0.9987, 0.5474], ["Ga", 0.6664, 0.1672, 0.5476], ["Ga", 0.8332, 0.4993, 0.5473], ["Ga", 0.0007, 0.8344, 0.5475], ["Ga", 0.0012, 0.334, 0.547], ["N", 0.0, 0.5, 0.5337], ["N", 0.1667, 0.8333, 0.5337], ["N", 0.0, 0.0, 0.5337], ["N", 0.1667, 0.3333, 0.5337], ["N", 0.3333, 0.6667, 0.5337], ["N", 0.3333, 0.1667, 0.5337], ["N", 0.5, 0.5, 0.5337], ["N", 0.6667, 0.8333, 0.5337], ["N", 0.5, 0.0, 0.5337], ["N", 0.6667, 0.3333, 0.5337], ["N", 0.8333, 0.6667, 0.5337], ["N", 0.8333, 0.1667, 0.5337], ["Ga", 0.0, 0.5, 0.4916], ["Ga", 0.1667, 0.8333, 0.4916], ["Ga", 0.0, 0.0, 0.4916], ["Ga", 0.1667, 0.3333, 0.4916], ["Ga", 0.3333, 0.6667, 0.4916], ["Ga", 0.3333, 0.1667, 0.4916], ["Ga", 0.5, 0.5, 0.4916], ["Ga", 0.6667, 0.8333, 0.4916], ["Ga", 0.5, 0.0, 0.4916], ["Ga", 0.6667, 0.3333, 0.4916], ["Ga", 0.8333, 0.6667, 0.4916], ["Ga", 0.8333, 0.1667, 0.4916], ["N", 0.1667, 0.6667, 0.4778], ["N", 0.3333, 1.0, 0.4778], ["N", 0.1667, 0.1667, 0.4778], ["N", 0.3333, 0.5, 0.4778], ["N", 0.5, 0.8333, 0.4778], ["N", 0.5, 0.3333, 0.4778], ["N", 0.6667, 0.6667, 0.4778], ["N", 0.8333, 1.0, 0.4778], ["N", 0.6667, 0.1667, 0.4778], ["N", 0.8333, 0.5, 0.4778], ["N", 0.0, 0.8333, 0.4778], ["N", 1.0, 0.3333, 0.4778], ["Ga", 0.1667, 0.6667, 0.4358], ["Ga", 0.3333, 1.0, 0.4358], ["Ga", 0.1667, 0.1667, 0.4358], ["Ga", 0.3333, 0.5, 0.4358], ["Ga", 0.5, 0.8333, 0.4358], ["Ga", 0.5, 0.3333, 0.4358], ["Ga", 0.6667, 0.6667, 0.4358], ["Ga", 0.8333, 1.0, 0.4358], ["Ga", 0.6667, 0.1667, 0.4358], ["Ga", 0.8333, 0.5, 0.4358], ["Ga", 0.0, 0.8333, 0.4358], ["Ga", 1.0, 0.3333, 0.4358], ["N", 0.0, 0.5, 0.422], ["N", 0.1667, 0.8333, 0.422], ["N", 0.0, 0.0, 0.422], ["N", 0.1667, 0.3333, 0.422], ["N", 0.3333, 0.6667, 0.422], ["N", 0.3333, 0.1667, 0.422], ["N", 0.5, 0.5, 0.422], ["N", 0.6667, 0.8333, 0.422], ["N", 0.5, 0.0, 0.422], ["N", 0.6667, 0.3333, 0.422], ["N", 0.8333, 0.6667, 0.422], ["N", 0.8333, 0.1667, 0.422], ["Ga", 0.0, 0.5, 0.3799], ["Ga", 0.1667, 0.8333, 0.3799], ["Ga", 0.0, 0.0, 0.3799], ["Ga", 0.1667, 0.3333, 0.3799], ["Ga", 0.3333, 0.6667, 0.3799], ["Ga", 0.3333, 0.1667, 0.3799], ["Ga", 0.5, 0.5, 0.3799], ["Ga", 0.6667, 0.8333, 0.3799], ["Ga", 0.5, 0.0, 0.3799], ["Ga", 0.6667, 0.3333, 0.3799], ["Ga", 0.8333, 0.6667, 0.3799], ["Ga", 0.8333, 0.1667, 0.3799], ["N", 0.1667, 0.6667, 0.3662], ["N", 0.3333, 1.0, 0.3662], ["N", 0.1667, 0.1667, 0.3662], ["N", 0.3333, 0.5, 0.3662], ["N", 0.5, 0.8333, 0.3662], ["N", 0.5, 0.3333, 0.3662], ["N", 0.6667, 0.6667, 0.3662], ["N", 0.8333, 1.0, 0.3662], ["N", 0.6667, 0.1667, 0.3662], ["N", 0.8333, 0.5, 0.3662], ["N", 0.0, 0.8333, 0.3662], ["N", 1.0, 0.3333, 0.3662], ["H", 0.3333, 1.0, 0.3442], ["H", 0.1667, 0.1667, 0.3442], ["H", 0.3333, 0.5, 0.3442], ["H", 0.5, 0.8333, 0.3442], ["H", 0.6667, 0.6667, 0.3442], ["H", 0.6667, 0.1667, 0.3442], ["H", 0.8333, 0.5, 0.3442], ["H", 0.0, 0.8333, 0.3442], ["H", 1.0, 0.3333, 0.3442], ["Ga", 0.0004, 0.5037, 0.9998], ["Ga", 0.1711, 0.8343, 0.9982], ["Ga", 0.993, 0.9959, 0.0008], ["Ga", 0.1572, 0.329, 0.9985], ["Ga", 0.3267, 0.6612, 0.999], ["Ga", 0.325, 0.1554, 0.9962], ["Ga", 0.4857, 0.4882, 0.9953], ["Ga", 0.6608, 0.8296, 0.9991], ["Ga", 0.495, 0.9946, 0.0005], ["Ga", 0.6596, 0.3296, 0.0075], ["Ga", 0.8308, 0.668, 0.0064], ["Ga", 0.8279, 0.1638, 0.9996], ["N", 0.1644, 0.6655, 0.0142], ["N", 0.3335, 0.9989, 0.0148], ["N", 0.1619, 0.1643, 0.0127], ["N", 0.3276, 0.4943, 0.0128], ["N", 0.4951, 0.8279, 0.0138], ["N", 0.4921, 0.3289, 0.0128], ["N", 0.6574, 0.658, 0.0119], ["N", 0.826, 0.9975, 0.014], ["N", 0.6627, 0.164, 0.0142], ["N", 0.8291, 0.4984, 0.014], ["N", 0.9998, 0.8309, 0.0145], ["N", 0.992, 0.332, 0.0136], ["Ga", 0.1676, 0.6677, 0.0555], ["Ga", 0.3333, 0.0003, 0.0556], ["Ga", 0.1669, 0.1673, 0.0548], ["Ga", 0.3322, 0.4993, 0.0547], ["Ga", 0.4986, 0.8322, 0.0554], ["Ga", 0.4955, 0.3326, 0.0555], ["Ga", 0.6628, 0.6652, 0.0555], ["Ga", 0.8324, 0.9998, 0.0556], ["Ga", 0.6662, 0.164, 0.0566], ["Ga", 0.8349, 0.5002, 0.0572], ["Ga", 0.0027, 0.835, 0.0564], ["Ga", 0.9997, 0.3331, 0.0553], ["N", 0.0, 0.5, 0.0696], ["N", 0.1667, 0.8333, 0.0696], ["N", 0.0, 0.0, 0.0696], ["N", 0.1667, 0.3333, 0.0696], ["N", 0.3333, 0.6667, 0.0696], ["N", 0.3333, 0.1667, 0.0696], ["N", 0.5, 0.5, 0.0696], ["N", 0.6667, 0.8333, 0.0696], ["N", 0.5, 0.0, 0.0696], ["N", 0.6667, 0.3333, 0.0696], ["N", 0.8333, 0.6667, 0.0696], ["N", 0.8333, 0.1667, 0.0696], ["Ga", 0.0, 0.5, 0.1117], ["Ga", 0.1667, 0.8333, 0.1117], ["Ga", 0.0, 0.0, 0.1117], ["Ga", 0.1667, 0.3333, 0.1117], ["Ga", 0.3333, 0.6667, 0.1117], ["Ga", 0.3333, 0.1667, 0.1117], ["Ga", 0.5, 0.5, 0.1117], ["Ga", 0.6667, 0.8333, 0.1117], ["Ga", 0.5, 0.0, 0.1117], ["Ga", 0.6667, 0.3333, 0.1117], ["Ga", 0.8333, 0.6667, 0.1117], ["Ga", 0.8333, 0.1667, 0.1117], ["N", 0.1667, 0.6667, 0.1255], ["N", 0.3333, 1.0, 0.1255], ["N", 0.1667, 0.1667, 0.1255], ["N", 0.3333, 0.5, 0.1255], ["N", 0.5, 0.8333, 0.1255], ["N", 0.5, 0.3333, 0.1255], ["N", 0.6667, 0.6667, 0.1255], ["N", 0.8333, 1.0, 0.1255], ["N", 0.6667, 0.1667, 0.1255], ["N", 0.8333, 0.5, 0.1255], ["N", 0.0, 0.8333, 0.1255], ["N", 1.0, 0.3333, 0.1255], ["Ga", 0.1667, 0.6667, 0.1675], ["Ga", 0.3333, 1.0, 0.1675], ["Ga", 0.1667, 0.1667, 0.1675], ["Ga", 0.3333, 0.5, 0.1675], ["Ga", 0.5, 0.8333, 0.1675], ["Ga", 0.5, 0.3333, 0.1675], ["Ga", 0.6667, 0.6667, 0.1675], ["Ga", 0.8333, 1.0, 0.1675], ["Ga", 0.6667, 0.1667, 0.1675], ["Ga", 0.8333, 0.5, 0.1675], ["Ga", 0.0, 0.8333, 0.1675], ["Ga", 1.0, 0.3333, 0.1675], ["N", 0.0, 0.5, 0.1813], ["N", 0.1667, 0.8333, 0.1813], ["N", 0.0, 0.0, 0.1813], ["N", 0.1667, 0.3333, 0.1813], ["N", 0.3333, 0.6667, 0.1813], ["N", 0.3333, 0.1667, 0.1813], ["N", 0.5, 0.5, 0.1813], ["N", 0.6667, 0.8333, 0.1813], ["N", 0.5, 0.0, 0.1813], ["N", 0.6667, 0.3333, 0.1813], ["N", 0.8333, 0.6667, 0.1813], ["N", 0.8333, 0.1667, 0.1813], ["Ga", 0.0, 0.5, 0.2234], ["Ga", 0.1667, 0.8333, 0.2234], ["Ga", 0.0, 0.0, 0.2234], ["Ga", 0.1667, 0.3333, 0.2234], ["Ga", 0.3333, 0.6667, 0.2234], ["Ga", 0.3333, 0.1667, 0.2234], ["Ga", 0.5, 0.5, 0.2234], ["Ga", 0.6667, 0.8333, 0.2234], ["Ga", 0.5, 0.0, 0.2234], ["Ga", 0.6667, 0.3333, 0.2234], ["Ga", 0.8333, 0.6667, 0.2234], ["Ga", 0.8333, 0.1667, 0.2234], ["N", 0.1667, 0.6667, 0.2371], ["N", 0.3333, 1.0, 0.2371], ["N", 0.1667, 0.1667, 0.2371], ["N", 0.3333, 0.5, 0.2371], ["N", 0.5, 0.8333, 0.2371], ["N", 0.5, 0.3333, 0.2371], ["N", 0.6667, 0.6667, 0.2371], ["N", 0.8333, 1.0, 0.2371], ["N", 0.6667, 0.1667, 0.2371], ["N", 0.8333, 0.5, 0.2371], ["N", 0.0, 0.8333, 0.2371], ["N", 1.0, 0.3333, 0.2371], ["H", 0.3333, 1.0, 0.2591], ["H", 0.1667, 0.1667, 0.2591], ["H", 0.3333, 0.5, 0.2591], ["H", 0.5, 0.8333, 0.2591], ["H", 0.6667, 0.6667, 0.2591], ["H", 0.6667, 0.1667, 0.2591], ["H", 0.8333, 0.5, 0.2591], ["H", 0.0, 0.8333, 0.2591], ["H", 1.0, 0.3333, 0.2591], ["N", 0.1949, 0.8497, 0.9592], ["O", 0.3951, 0.3734, 0.8078], ["Al", 0.704, 0.0108, 0.658], ["O", 0.0393, 0.9379, 0.8587], ["Sc", 0.6919, 0.9596, 0.8721], ["Sc", 0.4224, 0.2804, 0.9265], ["Sc", 0.9673, 0.359, 0.9396], ["O", 0.8098, 0.1678, 0.9596], ["O", 0.6675, 0.9943, 0.9147], ["O", 0.6608, 0.2632, 0.7155], ["Sc", 0.3419, 0.7429, 0.7276], ["Sc", 0.147, 0.1401, 0.8798], ["N", 0.0498, 0.1844, 0.7533], ["Sc", 0.1113, 0.9653, 0.9374], ["Sc", 0.8475, 0.2647, 0.7184], ["O", 0.5151, 0.9961, 0.9607], ["Sc", 0.8937, 0.7623, 0.774], ["Sc", 0.5734, 0.5777, 0.8879], ["O", 0.8906, 0.2084, 0.8001], ["Sc", 0.8113, 0.9468, 0.9338], ["O", 0.0783, 0.892, 0.7494], ["Sc", 0.3448, 0.3494, 0.6686], ["Sc", 0.5164, 0.672, 0.6701], ["N", 0.342, 0.8425, 0.9112], ["Sc", 0.5657, 0.1264, 0.7609], ["Sc", 0.0049, 0.3902, 0.8714], ["O", 0.6903, 0.6647, 0.6917], ["N", 0.6811, 0.8389, 0.6463], ["O", 0.5062, 0.8315, 0.8545], ["Sc", 0.264, 0.3888, 0.836], ["Sc", 0.9975, 0.1826, 0.6673], ["O", 0.9568, 0.9566, 0.963], ["O", 0.7427, 0.6568, 0.8593], ["O", 0.012, 0.8676, 0.6932], ["O", 0.7243, 0.808, 0.8983], ["O", 0.9842, 0.0105, 0.9084], ["O", 0.5443, 0.2887, 0.7778], ["Sc", 0.1304, 0.6911, 0.9315], ["Al", 0.6736, 0.1373, 0.933], ["O", 0.2829, 0.3175, 0.9072], ["O", 0.1925, 0.8665, 0.642], ["O", 0.1649, 0.3436, 0.6431], ["Al", 0.6481, 0.7144, 0.7256], ["O", 0.5014, 0.3508, 0.6909], ["Sc", 0.6275, 0.2524, 0.8792], ["O", 0.249, 0.1801, 0.8411], ["O", 0.3549, 0.0203, 0.6867], ["O", 0.9522, 0.9435, 0.7969], ["O", 0.2175, 0.7005, 0.6913], ["O", 0.8468, 0.654, 0.641], ["O", 0.7258, 0.092, 0.7481], ["O", 0.3225, 0.6508, 0.9596], ["O", 0.3082, 0.0109, 0.8053], ["O", 0.8694, 0.5288, 0.6922], ["O", 0.8463, 0.6185, 0.7427], ["Sc", 0.1803, 0.0146, 0.6682], ["Sc", 0.4388, 0.223, 0.8187], ["Al", 0.7048, 0.9617, 0.7222], ["O", 0.4854, 0.6458, 0.7944], ["Sc", 0.6846, 0.4753, 0.7148], ["O", 0.5286, 0.1535, 0.9206], ["Sc", 0.543, 0.4776, 0.7796], ["O", 0.2905, 0.7373, 0.8005], ["Al", 0.3176, 0.9482, 0.8828], ["O", 0.9872, 0.5216, 0.9609], ["O", 0.244, 0.8129, 0.8554], ["O", 0.0121, 0.7655, 0.9141], ["O", 0.5723, 0.5456, 0.74], ["O", 0.4559, 0.073, 0.8603], ["Sc", 0.8442, 0.8039, 0.665], ["O", 0.5904, 0.0768, 0.8044], ["O", 0.5428, 0.0121, 0.6465], ["Sc", 0.7752, 0.5324, 0.8336], ["O", 0.9348, 0.5082, 0.8473], ["N", 0.5451, 0.7977, 0.7104], ["O", 0.7182, 0.6229, 0.8015], ["O", 0.4821, 0.5094, 0.6432], ["Al", 0.0315, 0.3164, 0.7777], ["Sc", 0.3401, 0.8583, 0.6641], ["Sc", 0.4203, 0.9277, 0.826], ["O", 0.6505, 0.8208, 0.9602], ["Sc", 0.4821, 0.8025, 0.936], ["O", 0.0408, 0.757, 0.8043], ["N", 0.3185, 0.1266, 0.9572], ["O", 0.1748, 0.437, 0.7994], ["Sc", 0.8653, 0.0331, 0.7756], ["N", 0.8, 0.8776, 0.7423], ["O", 0.2986, 0.5626, 0.7483], ["Al", 0.3715, 0.9972, 0.9411], ["O", 0.3412, 0.1845, 0.6445], ["O", 0.1237, 0.3382, 0.96], ["O", 0.7545, 0.1642, 0.8587], ["Sc", 0.0175, 0.7013, 0.7178], ["O", 0.6936, 0.3478, 0.645], ["O", 0.3158, 0.4948, 0.6906], ["Sc", 0.2194, 0.8566, 0.7713], ["O", 0.3463, 0.6838, 0.6439], ["Sc", 0.1131, 0.9778, 0.8205], ["Sc", 0.0297, 0.0174, 0.7268], ["Sc", 0.1663, 0.3795, 0.7257], ["O", 0.2581, 0.0471, 0.9025], ["O", 0.1897, 0.5384, 0.8524], ["O", 0.7352, 0.9455, 0.8277], ["Sc", 0.6116, 0.7177, 0.8267], ["O", 0.8044, 0.2884, 0.9109], ["O", 0.5821, 0.4053, 0.8981], ["O", 0.9954, 0.3887, 0.7475], ["O", 0.4366, 0.6356, 0.9094], ["Sc", 0.5317, 0.2034, 0.6768], ["O", 0.8419, 0.1534, 0.639], ["O", 0.0028, 0.5074, 0.6417], ["Sc", 0.3421, 0.6837, 0.8765], ["O", 0.4456, 0.4457, 0.9567], ["N", 0.8058, 0.0754, 0.6923], ["O", 0.6221, 0.3451, 0.8414], ["Sc", 0.2895, 0.4656, 0.934], ["O", 0.0046, 0.0021, 0.6442], ["O", 0.1536, 0.1685, 0.6927], ["O", 0.0807, 0.2684, 0.8625], ["O", 0.4532, 0.5638, 0.8544], ["O", 0.0318, 0.3533, 0.6927], ["O", 0.4082, 0.9378, 0.7508], ["Al", 0.3129, 0.5985, 0.7852], ["Sc", 0.9057, 0.8103, 0.8857], ["Sc", 0.1188, 0.6552, 0.829], ["O", 0.1536, 0.6999, 0.7453], ["Al", 0.851, 0.5045, 0.6553], ["O", 0.1125, 0.4883, 0.9105], ["Sc", 0.1689, 0.5215, 0.6669], ["Al", 0.7471, 0.1154, 0.8223]]}, "definitions": "The barrier for holes is the channel's valence edge less the insulator's, and that for electrons is the insulator's conduction edge less the channel's. By our own rule, the glass's valence edge passes over one filled level for every 20 anions, which in oxides usually puts it 0.2 to 0.7 eV under the highest, and with nitrogen can put it further. Its conduction edge passes over up to as many empty levels that are spread over fewer than ten atoms.", "run_times": ["r²SCAN and HSE06 on the channel's crystal (4 atoms): 11 s on 16 vCPUs (Intel Xeon).", "melt, quench and vibrations of the glass with PET-MAD, 6 runs (109 atoms): 1,763 to 2,890 s each on 4 vCPUs (AMD EPYC).", "r²SCAN relaxation of the glass in the DFT code, 6 runs (109 atoms): 125 to 266 s each on 16 vCPUs (AMD EPYC, Intel Xeon).", "levels of the glass in the DFT code, once with HSE06 and twice with dielectric-dependent PBE0, 6 runs (109 atoms): 244 to 456 s each on 16 vCPUs (AMD EPYC, Intel Xeon).", "melt and quench of the insulator on the channel with PET-MAD, 10 runs (298 atoms): 784 to 1,813 s each on 16 vCPUs (AMD EPYC, Intel Xeon).", "r²SCAN relaxation of the stack in the DFT code, 10 runs (388 atoms): 378 to 785 s each on 16 vCPUs (AMD EPYC, Intel Xeon)."]}